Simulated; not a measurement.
{"formula": "La2O2Te", "space_group": "I4/mmm", "property": "relaxed structure and ground state", "method": {"name": "revPBE", "program": "dft", "in_general": "The crystal is relaxed with density functional theory in a plane-wave PAW code, using revPBE, a GGA functional, with spin. DFT starts from a learned potential's guess (PET-MAD or PET-OMat) where that lies near the starting structure, and from the starting structure too where the guess goes far. A few collinear magnetic orders are tried wherever a moment survives, and the relaxation keeps the starting symmetry unless such an order lowers it. All this is at 0 K, for perfectly ordered crystals, without zero-point energy, spin–orbit coupling, a Hubbard U or long-range dispersion forces.", "caveats": ["Spin–orbit coupling, which is left out, may narrow this gap. In our tests on 257 tellurides, pooled over methods from PBE and r²SCAN to hybrids and G₀W₀, it took 0.2 eV off the gap in the median, and up to 0.6."]}, "structure": {"cell": {"a": 4.165, "c": 13.334}, "sites": [["La", "4e", 0, 0, 0.3401], ["O", "4d", 0, 0.5, 0.25], ["Te", "2a", 0, 0, 0]], "relaxed_in": "revPBE", "starting_structure": "a measured one from the Crystallography Open Database", "before_relaxation": {"space_group": "I4/mmm", "cell": {"a": 4.123, "c": 13.096}, "sites": [["La", "4e", 0, 0, 0.3417], ["O", "4d", 0, 0.5, 0.25], ["Te", "2a", 0, 0, 0]]}}, "values": {"volume_Å3_per_atom": 23.13, "density_g_per_cm3": 6.28, "formation_energy_eV_per_atom": -2.899, "band_gap_eV": 2.06, "least_direct_gap_eV": 2.19, "magnetic_order": "none"}, "measured": ["Measured at an unlisted temperature: a = 4.123 Å and c = 13.096 Å (Weber and Schleid, Zeitschrift für anorganische und allgemeine Chemie 625, 1833, 1999; COD 1522145). The relaxed volume is 3.9% larger. In the measured cell, the relaxed fractional coordinates put every atom within 0.03 Å of its measured place."], "notes_on_the_results": {"notes": ["Relaxed La₂O₂Te: space group I4/mmm, 5 atoms in the primitive cell, 23.13 Å³ per atom, 6.28 g/cm³", "Neighbours: La has 4 O at 2.40 Å and 4 Te at 3.64 Å [LaO₄Te₄ square antiprism]. O has 4 La at 2.40 Å. Te has 8 La at 3.64 Å. The shortest La–La distance is 3.80 Å.", "Formation energy: −2.899 eV per atom, from double hcp La (space group P6_3/mmc), O₂ molecules and trigonal Te (space group P3_121).", "Magnetism: no moments survive from a start with parallel spins.", "Band gap (revPBE): 2.06 eV, indirect, from a point near k = (0.32, 0, 0) to the zone-boundary point k = (0, 0, 1). The least direct gap is 2.19 eV, at Γ. Spin–orbit coupling, which is left out, may narrow this gap. In our tests on 257 tellurides, pooled over methods from PBE and r²SCAN to hybrids and G₀W₀, it took 0.2 eV off the gap in the median, and up to 0.6. Here k is in the reciprocal axes of the conventional cell."]}, "run_times": {"this_calculation": ["revPBE single point, 2 runs (5 atoms): 14 s (100 k-points, spin-polarised) and 15 s (400 k-points) on 4 vCPUs (Intel Xeon).", "revPBE relaxation (5 atoms, 100 k-points, 6 steps): 6 s on 4 vCPUs (AMD EPYC).", "revPBE single point with band energies, 3 runs (5 atoms, 72 k-points): from 7 s (bands at 61 k-points) to 13 s (bands at 19 k-points) on 4 vCPUs, summing to 29 s.", "Together these used 4.3 vCPU-minutes."]}}